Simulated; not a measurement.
{"formula": "UBiSb", "space_group": "P4/nmm", "property": "plasma frequency and Fermi velocity", "method": {"name": "r²SCAN+rVV10", "program": "The DFT code and BoltzTraP2 26.3.1", "known_error": "In our tests on 28 metals, its plasma frequencies missed the measured ones by 13% in the median and were mostly too high, most of all in the magnets Fe and FeSn, at 1.7 and 2.6 times the measured."}, "notes": ["The sums over the Fermi surface are at 300 K, without spin–orbit coupling. The plasma frequency is Drude's, unscreened. All electrons are taken to have one mean free path λ, which isn't calculated. Correlations that make electrons heavier are left out.", "In reality an actinide's 5f bands are much changed by spin–orbit coupling and by correlation, which are left out, so these figures are only a rough guide wherever those bands reach the Fermi level.", "These are the figures of the magnetic order that is given, and can change much with that order.", "The remaining notes are on the crystal's structure and ground state.", "A partly filled 5f shell has several states in r²SCAN, and a calculation can end in one that is up to 0.1 eV per atom above the lowest, with another gap and another ranking of the magnetic orders. In our tests, r²SCAN's volumes for metals with moments on uranium ran from 4% too small to 7% too large.", "DFT can miss strong correlation in the 5f bands of uranium, so the real states at the Fermi level may be quite different.", "r²SCAN+rVV10 can give a metal moments that are too large, or that the real one lacks, and can choose the wrong order."], "caution": "Some of these results are doubtful; see the notes after them.", "values": {"plasma_frequency_eV": 2.8, "rms_fermi_velocity_1e5_m_per_s": 4.03, "resistivity_times_mean_free_path_1e-16_ohm_m2": 29.6, "lowest_plasma_frequency_eV": 1.38, "highest_plasma_frequency_eV": 3.29, "resistivity_times_mean_free_path_along_best_axis_1e-16_ohm_m2": 22.0, "resistivity_times_mean_free_path_along_worst_axis_1e-16_ohm_m2": 93.7}, "structure": {"origin_choice": 2, "cell": {"a": 4.417, "c": 8.979}, "sites": [["U", "2c", 0.25, 0.25, 0.2932], ["Bi", "2a", 0.75, 0.25, 0], ["Sb", "2c", 0.25, 0.25, 0.6439]], "relaxed_in": "r²SCAN+rVV10", "starting_structure": "a calculated one from the Materials Project"}, "ground_state": {"method": "r²SCAN+rVV10", "program": "dft", "energy_above_hull_meV_per_atom": 22, "magnetic_order": "antiferromagnetic"}, "notes_on_the_results": {"notes": ["The plasma frequency is 3.29 eV in the ab plane and 1.38 along c, with a root mean square of 2.80. On their own k-mesh, these sums have 0.54 states per eV and atom at the Fermi level.", "The resistivity times λ is 22.0 × 10⁻¹⁶ Ω m² in the ab plane and 93.7 along c, with a harmonic mean of 29.6.", "These figures aren't quite converged: between the two densest k-meshes that were used, the lowest, the middle and the highest plasma frequency differ by 0.05, 0.11 and 0.16 eV, and their root mean square by 4%.", "A check of the slopes at some points suggests that the interpolation makes the plasma frequency about 5% too low.", "The remaining notes are on the crystal's structure and ground state.", "The ground state's moments on uranium are the spins alone, without the orbital moments that spin–orbit coupling brings. The real moments on uranium, and their order, may be quite different, and in many such metals they vanish.", "In its magnetic order, a distortion strains the crystal by up to 1.5% and shifts atoms by up to 0.03 Å, which is averaged out in the structure that is given."]}, "run_times": {"this_property": ["r²SCAN+rVV10 single point with band energies, 29 runs (12 atoms, 252 k-points, spin-polarised): from 3.6 min (bands at 65 k-points) to 12 min (bands at 610 k-points) on 16 vCPUs (AMD EPYC), summing to 3.0 h.", "BoltzTraP2, band interpolation and Boltzmann transport, 4 runs (12 atoms, 18 bands): from 3 s (65 irreducible k-points) to 11 s (1,220 irreducible k-points) on 4 vCPUs (AMD EPYC), summing to 25 s.", "BoltzTraP2, band interpolation and Boltzmann transport, 2 runs (12 atoms, 18 bands): 48 s (3,376 irreducible k-points) and 3.7 min (9,492 irreducible k-points) on 32 vCPUs.", "Together these used 50 vCPU-hours."]}}